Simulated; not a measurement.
{"formula": "ZnInGaO4", "space_group": "R3m", "property": "piezoelectric response", "method": {"name": "r²SCAN, from the Berry phases and stresses of strained cells, the Born charges and the vibrations at Γ, at 0 K", "program": "dft", "known_error": "In our tests of r²SCAN on three crystals like wurtzite, d₃₃ was 2 to 20% from the measured one, and a soft crystal's coefficients, or those whose electrons' and atoms' parts largely cancel, can be much further off."}, "notes": ["The coefficients are the independent ones of one domain, in Voigt's notation, with x along a and y in the plane of a and b. e is for a held strain, and d for a free crystal.", "The remaining notes are on the crystal's structure and ground state.", "The gap of an oxide of Zn, Cd, In or tetravalent Sn in r²SCAN is often half the real one."], "values": {"largest_longitudinal_e_C_per_m2": 0.66, "largest_longitudinal_d_pC_per_N": 4.3, "largest_shear_d_pC_per_N": 6.4, "size_of_hydrostatic_d_pC_per_N": 0.3, "largest_longitudinal_g_mV_m_per_N": 36.6, "largest_thickness_coupling_k2_percent": 1.4, "largest_shear_thickness_coupling_k2_percent": 2.8, "largest_clamped_film_e31f_C_per_m2": 0.59, "largest_harvesting_figure_GPa": 3.0, "e_C_per_m2": {"e15": 0.24, "e22": 0.2, "e31": 0.27, "e33": -0.66}, "d_pC_per_N": {"d15": 3.3, "d22": 1.5, "d31": 2.0, "d33": -4.3}, "elastic_constants_GPa": {"C11": 267, "C12": 148, "C13": 131, "C33": 274, "C44": 64.7, "C14": -8.7}}, "structure": {"cell": {"a": 3.311, "c": 25.763}, "sites": [["Zn", "3a", 0, 0, 0], ["In", "3a", 0, 0, 0.2157], ["Ga", "3a", 0, 0, 0.4316], ["O", "3a", 0, 0, 0.0978], ["O", "3a", 0, 0, 0.3553], ["O", "3a", 0, 0, 0.5074], ["O", "3a", 0, 0, 0.9235]], "relaxed_in": "r²SCAN", "starting_structure": "a calculated one from the Materials Project"}, "ground_state": {"method": "r²SCAN", "program": "dft", "energy_above_hull_meV_per_atom": 22, "magnetic_order": "none"}, "notes_on_the_results": {"notes": ["The longitudinal e is largest in size along c, at −0.66 C/m². Of that, +0.16 comes from the electrons with the atoms held, and −0.82 from the atoms' shifts, to which the vibration at 192 cm⁻¹ (35% O, 34% In and 27% Ga, by kinetic energy) gives −0.42.", "A plate's most nearly longitudinal thickness vibration has a coupling k² of up to 1.4%, with the plate's normal along c. Along it, the static permittivity with the cell held is 13.0, and the stiffness against stretching is 274 GPa. A shear thickness vibration's k² is up to 2.8%, with the normal along (x, y, z) = (0.00, 0.58, 0.81).", "In a film that its substrate holds in the plane, the transverse coefficient e₃₁,f, which is the charge on its faces for a stretch in the plane, is up to 0.59 C/m² in size, with the film's normal along any direction 2° from c. The harvesting figure e₃₁,f²/ε is up to 3.0 GPa, with the normal along (x, y, z) = (0.03, 0.00, 1.00), where the film's relative permittivity is 13.1.", "In size, the largest longitudinal d is 4.3 pC/N, along c. The largest voltage coefficient g of a plate with electrodes on its faces, which is d over the free crystal's permittivity, both along its normal, is 36.6 mV m/N, along c. The largest shear coefficient of any cut is 6.4 pC/N in size, with the field along (x, y, z) = (0.00, 0.56, 0.83), and the shear in a plane that contains the field. The hydrostatic coefficient, which is the polarisation that an equal pressure on all sides gives, is 0.3 pC/N in size. For a field along the polar axis, in whichever sense gives the larger result, the least of the three principal strain coefficients is −2.0 pC/N."]}, "run_times": {"this_property": ["r²SCAN DFPT Γ-point phonons, permittivity and Born charges with their ground state (7 atoms, 256 k-points, 256-point k-mesh for the field's response in a reduced basis): 5.9 min on 16 vCPUs (Intel Xeon).", "r²SCAN single point with Berry-phase polarisation, 5 runs (7 atoms, 10×10×10 k-mesh): 17 to 43 s each on 4 vCPUs (AMD EPYC), summing to 2.8 min.", "Together these used 1.8 vCPU-hours."]}}